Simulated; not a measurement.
{"formula": "I", "space_group": "Cmce", "property": "electric field gradients and quadrupole couplings", "method": {"name": "r²SCAN+rVV10", "program": "dft", "known_error": "In our tests on 74 crystals, 83 quadrupole couplings of various elements lay typically 10% from the measured ones, and within 25% four times in five, though small ones can be far off."}, "notes": ["The gradients are for atoms at rest. Vzz is the tensor's principal value of largest size. A coupling is the size of eQVzz/h, for the isotope's tabulated quadrupole moment Q (Stone, IAEA, INDC(NDS)-0833, 2021).", "Spin–orbit coupling is left out, which can move the gradients at and beside I. In our tests it moved some heavy elements' by next to nothing, and Bi's in Bi₂Se₃ by over half.", "The remaining notes are on the crystal's structure and ground state.", "With spin–orbit coupling a gap in r²SCAN+rVV10 is usually too narrow, so it needn't be nearer the real one than the gap without."], "caution": "The crystal's structure or ground state is in some doubt; see the notes after the results.", "structure": {"cell": {"a": 7.337, "b": 4.545, "c": 9.757}, "sites": [["I", "8f", 0, 0.1622, 0.1207]], "relaxed_in": "r²SCAN+rVV10", "starting_structure": "a measured one from the Crystallography Open Database"}, "values": {"sites": {"I": {"Vzz_1e21_V_per_m2": 115, "asymmetry": 0.35, "Vzz_axis": "towards a neighbouring I", "isotope": "127I", "quadrupole_coupling_size_MHz": 1911, "highest_NQR_line_MHz": 561}}}, "ground_state": {"method": "r²SCAN+rVV10", "program": "dft", "energy_above_hull_meV_per_atom": 0, "magnetic_order": "none"}, "notes_on_the_results": {"notes": ["By Löwdin's projections, I's p orbital along the axis of Vzz holds 1.17 electrons, and the two across it 1.91 each on average. These counts move charge from anions to cations, so they compare only between sites with like neighbours, and to about 0.03 electron. In our tests such counts followed large changes of a gradient, but not always those of about 10%.", "The remaining notes are on the crystal's structure and ground state.", "Learned potentials relaxed some other structures of this formula and put them higher, and DFT didn't calculate them, so one may still be lower.", "In our tests on crystals of molecules, so narrow a gap in r²SCAN+rVV10 was typically 25 to 40% narrower than HSE06's, which may itself be too narrow."]}, "run_times": {"this_property": ["r²SCAN+rVV10 single point with electric field gradients (4 atoms, 252 k-points): 12 s on 4 vCPUs (AMD EPYC).", "r²SCAN+rVV10 single point (4 atoms, 252 k-points): 11 s on 4 vCPUs (AMD EPYC).", "Together these used 92 vCPU-seconds."]}}